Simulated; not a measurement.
{"formula": "Ti3Co2Sn3", "space_group": "P-62m", "property": "Mössbauer parameters", "of": {"nucleus": "119Sn"}, "method": {"name": "r²SCAN", "program": "dft", "known_error": "In our tests its isomer shifts missed 27 measured ones by 0.12 mm/s on average, and its splittings were typically a quarter off, and too large for tin(II)."}, "notes": ["The parameters are for atoms at rest. Velocities are for the γ ray of 23.87 keV. The splitting has the sign of eQVzz, for the excited level's tabulated quadrupole moment Q of −132 mb (Stone, IAEA, INDC(NDS)-0833, 2021).", "The hyperfine field rests on the calculated magnetic order, leaves out its orbital and dipolar parts, and isn't given as a value. At Sb in Pd₂MnSb it was 15% too large (Phys. Rev. C 13, OSTI 7362589).", "The isomer shift is against CaSnO₃ or SnO₂, from the density at the nucleus by a straight line that is fitted to the measured shifts of 27 sites. How well it ranks similar crystals hasn't been tested.", "Spin–orbit coupling is left out, which can move the gradients at and beside Sn. In our tests it moved some heavy elements' by next to nothing, and Bi's in Bi₂Se₃ by over half.", "The gradients are those of the magnetic state, whose order, uneven filling of the orbitals or slight distortion can give a site a gradient or an asymmetry that the structure's symmetry forbids.", "The remaining notes are on the crystal's structure and ground state.", "r²SCAN puts the magnetic metals Cr, Fe and Co too low in energy beside many of their compounds, so one that has been made can seem unstable, most of all where that element is among its competing phases.", "r²SCAN can give a metal moments that are too large, or that the real one lacks, and can choose the wrong order."], "values": {"sites": {"Sn": {"isomer_shift_mm_per_s": 1.7, "quadrupole_splitting_mm_per_s": 1.04, "Vzz_1e21_V_per_m2": -11.9, "asymmetry": 0.56, "Vzz_axis": "at right angles to c", "contact_hyperfine_field_T": null}}}, "structure": {"cell": {"a": 7.103, "c": 3.101}, "sites": [["Ti", "3f", 0.3953, 0, 0], ["Co", "2d", "1/3", "2/3", 0.5], ["Sn", "3g", 0.7397, 0, 0.5]], "relaxed_in": "r²SCAN", "starting_structure": "a calculated one from the Alexandria database"}, "ground_state": {"method": "r²SCAN", "program": "dft", "energy_above_hull_meV_per_atom": 98, "magnetic_order": "antiferromagnetic"}, "notes_on_the_results": {"notes": ["At Sn the calculation gives a contact hyperfine field of zero.", "By Löwdin's projections, Sn's valence shell holds 1.39 s and 3.06 p electrons, of which the p orbital along the axis of Vzz holds 1.13 electrons, and the two across it 0.96 each on average. These counts move charge from anions to cations, so they compare only between sites with like neighbours, and to about 0.03 electron. In our tests an imbalance of under 0.2 electron followed the gradient poorly. In a few test crystals an s electron was worth about +3.6 mm/s of shift, and a p electron −0.4."]}, "run_times": {"this_property": ["r²SCAN single point with electric field gradients, 2 runs (8 atoms, spin-polarised): 53 s (1,620 k-points) and 81 s (3,744 k-points) on 16 vCPUs (AMD EPYC).", "r²SCAN single point (8 atoms, 784 k-points, spin-polarised): 20 s on 16 vCPUs (AMD EPYC).", "Together these used 41 vCPU-minutes."]}}